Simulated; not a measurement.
{"formula": "KYCrCl6", "space_group": "C2/c", "property": "magnetocrystalline anisotropy and orbital moments", "method": {"name": "r²SCAN with spin–orbit coupling, in the projected form, by second variation", "program": "dft", "known_error": "Our tests hardly cover such a crystal, and so don't give its error. r²SCAN has no unique form for spins that can tilt. On 60 random magnets with small cells, in the DFT code but with older PAW data and coarser k-meshes, the spin–orbit part in its multicollinear form, which we trust less, differed from the projected form's by a median of 21%, and had the other sign for 6. In the projected form, second variation came within 10% of self-consistent runs for 56 of the 58 of those that had both."}, "notes": ["These values belong to the calculated collinear order, which may well not be the real one, and another order would have others.", "None of the insulators with first-row d³ or high-spin d⁵ ions that we set against measurement had a measured anisotropy over 0.3 meV per magnetic atom. Where the calculated one was larger, PBE and r²SCAN have differed by as much as a factor of two or three.", "The remaining notes are on the crystal's structure and ground state.", "In our tests on five chlorides and bromides, the gap in r²SCAN with a U was up to 1.5 eV too narrow.", "r²SCAN+U+rVV10 can choose the wrong magnetic order, or give one to a crystal that really has none.", "With a U, an order of the d orbitals can distort a crystal far more than it really does."], "caution": "Some of these results are doubtful; see the notes after them.", "values": {"anisotropy_constant_MJ_per_m3": 0.23, "anisotropy_energy_meV_per_magnetic_atom": 0.37, "easy_axis": "[1 0 −0.36]", "direction_is_clear_of_the_known_error": null, "spin_magnetisation_T": 0.18, "orbital_moments_μB": {"spins along [1 0 −0.36]": {"Cr": -0.029}, "spins along b": {"Cr": -0.008}}}, "structure": {"cell": {"a": 6.854, "b": 11.263, "c": 13.393, "beta": 92.72}, "sites": [["K", "4a", 0, 0, 0], ["Y", "4e", 0, 0.3332, 0.25], ["Cr", "4e", 0, 0.6728, 0.25], ["Cl", "8f", 0.1287, 0.4816, 0.8595], ["Cl", "8f", 0.1742, 0.1785, 0.8515], ["Cl", "8f", 0.1844, 0.1888, 0.3701]], "relaxed_in": "r²SCAN+U+rVV10 (U = 1 eV on Cr)", "starting_structure": "a calculated one from the Alexandria database"}, "ground_state": {"method": "r²SCAN+U+rVV10", "program": "dft", "energy_above_hull_meV_per_atom": 33, "magnetic_order": "ferromagnetic", "kind_of_order_is_decided_in_this_method": false}, "notes_on_the_results": {"notes": ["These values may be far off, even in sign, since it is an insulator whose Cr has 4 of one spin's d orbitals, and none of the other's, over 80% full.", "Spin–orbit coupling is added to the collinear state by second variation. In r²SCAN the spin moments within atomic spheres are Cr 3.45 μB. This calculation leaves out the U, so its moments and gap differ from the ground state's. Without spin–orbit coupling, and on a rough k-mesh, the gap is about 1.1 eV.", "The easiest direction comes out as [1 0 −0.36]. Spins along b cost 0.367 meV per magnetic atom more, and along [1 0 0.70], the hardest, 0.369. The barrier between the first two is K = 0.228 MJ/m³.", "In meV per magnetic atom, the energy along b less that along [1 0 −0.36] is made of +0.367 from spin–orbit coupling in second variation and +0.000 from the dipolar fields between the atoms (without a sample's shape). Half the change in each element's spin–orbit energy is K +0.000, Y −0.001, Cr +0.407, Cl −0.037. That splits what two elements cause together equally between them, and would add up to the first part if second order were exact.", "Orbital moments are means over a site's atoms, projected on orthogonalised (Löwdin) atomic orbitals, in second variation, and positive where parallel to the atom's spin.", "The anisotropy field 2|K|/M would be 3.17 T and the hardness 2.96, but no field, magnetic hardness or energy product is given as a value where μ₀M is under 0.2 T.", "The dipolar part is summed over the spin density of the run without spin–orbit coupling. It leaves out each atom's field on itself, taking an atom to be all the points that lie nearest to it. With touching spheres as the atoms, it would be +0.007 meV per magnetic atom, in place of +0.000.", "In its projected form, r²SCAN sees the spin density only along the direction that is being tested, so a tilt of the spins away from that direction has no exchange field.", "The finest k-mesh has 192 points, with a smearing of 0.05 eV. The directions are compared by their free energies at that smearing. The PAW data and the cutoff, of 528 eV, are the defaults of the DFT code.", "The anisotropy is for 0 K, and includes the dipolar energy. We haven't tested the orbital moments against measurements. The anisotropy belongs to the distorted crystal, and can be quite different in space group P-31c, with which the relaxation began.", "The remaining notes are on the crystal's structure and ground state.", "The crystal's relaxation began in space group P-31c with 18 atoms in the primitive cell, and didn't keep that symmetry.", "The magnetic order is undecided, since the lowest states are too close to rank with confidence."]}, "run_times": {"this_property": ["r²SCAN single point (18 atoms, 24 k-points, spin-polarised): 25 s on 4 vCPUs (Intel Xeon).", "NumPy and SciPy, dipolar sum over the spin density: 22 s on 4 vCPUs (Intel Xeon).", "r²SCAN single point with force-theorem magnetic anisotropy, continued from the converged state, 2 runs (18 atoms, 24 k-points, spin-polarised): 71 s and 2.6 min (192-point k-mesh for the non-self-consistent bands) on 4 vCPUs (Intel Xeon).", "Together these used 18 vCPU-minutes."]}}